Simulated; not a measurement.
{"formula": "InGa3N4", "space_group": "P-43m", "property": "point defect", "of": {"defect": "Mg on In's site"}, "method": {"name": "HSE06 supercell at one k-point, with the atoms held where r²SCAN left them after a search in PBEsol, and corrected for its size", "program": "VASP 6.6.1, with our DFT code for the band gap and the permittivities, and pydefect 0.10.1 for the correction", "known_error": "Only two deep acceptors' levels were checked, which were 0.06 and 0.13 eV deeper than measured; it binds localised holes less deeply than our study in r²SCAN, by up to 2 eV in the widest gaps."}, "notes": ["Charges from +1 to −1 were calculated, in a supercell of 72 atoms whose images lie 10.3 Å apart. There, at one mean-value k-point, away from Γ, VASP relaxed ten defect structures with PBEsol, and then, with r²SCAN, the best at each charge that the defect held. A relaxation stops, often at its first step in the second functional, once it is predicted to gain under 4 meV more in the first or 8 meV in the second, and that gain is counted. One that runs out of steps may have up to 50 meV left. The size correction (after Kumagai and Oba) uses a static permittivity of 11.0.", "Only the nearest neighbours are listed, so longer bonds may be left out.", "The remaining notes are on the crystal's structure and ground state.", "The gap in r²SCAN is typically 20 to 30% too narrow, by our tests."], "caution": "Some of these results are doubtful; see the notes after them.", "structure": {"cell": {"a": 4.623}, "sites": [["In", "1a", 0, 0, 0], ["Ga", "3c", 0, 0.5, 0.5], ["N", "4e", 0.2645, 0.2645, 0.2645]], "relaxed_in": "r²SCAN", "starting_structure": "a calculated one from the Alexandria database"}, "values": {"host_band_gap_eV": 2.14, "stable_charges": [0, -1], "further_charges_may_be_stable": true, "transition_levels": [{"charges": "0/-1", "above_valence_band_eV": null, "below_conduction_band_eV": null}]}, "ground_state": {"method": "r²SCAN", "program": "our DFT code", "energy_above_hull_meV_per_atom": 55, "magnetic_order": "none"}, "notes_on_the_results": {"notes": ["VASP then ran HSE06 on two of the defect's structures and on the perfect cell, with the atoms held. Those are the states that were stable in r²SCAN or might become so, and the hybrid hasn't tested any other charge. The valence-band top is the perfect cell's highest level, moved by r²SCAN's step from its k-point to the true top, and the gap of 2.1 eV is HSE06's by our DFT code.", "As the Fermi level rises through the gap, the defect's charge goes from 0 to −1. (0/−1) isn't settled: at a charge of 0, the study in r²SCAN, with self-interaction taken out, traps its hole, and the hybrid binds it less than that study does, and by under 0.6 eV if at all, on a structure from that study. It isn't known whether the defect can turn positive.", "Counting from the valence-band top, the study from r²SCAN's energies, in the same gap, has (0/−1) at 0.46 eV. That study's energy at a charge of 0 isn't plain r²SCAN's, whose self-interaction tends to spread a carrier. The trapped hole's energy is taken from its orbital, as calculated in the same structure without that carrier.", "At a charge of −1, it has 4 N at 2.04 Å, where In had 4 N at 2.12 Å.", "With self-interaction taken out, the study in r²SCAN traps a hole 0.46 eV from the valence-band top, at a charge of 0. Methods can differ by half an eV or more on such a carrier, even on one structure.", "These further numbers aren't settled. A state at a charge of 0 isn't counted, since a carrier is bound less than in r²SCAN with its self-interaction taken out. If it is counted, then by HSE06's own states, at 0 and −1, (0/−1) lies 0.28 eV above the valence-band top. The energy of so spread a hole depends on the cell. At its one k-point, the perfect crystal's highest filled level lies 0.06 eV below the valence-band top, and the hole gains up to 0.15 eV by exchange with itself.", "No starting structure put a second hole into the first one's distortion, so a state with two may lie lower than any here, which would deepen its level or add one."]}, "run_times": {"this_property": ["Our DFT code, r²SCAN single point (8 atoms, 5×5×5 k-mesh): 5 s on 4 vCPUs (Intel Xeon Platinum 8375C).", "Our DFT code, HSE06 single point (8 atoms, 128 k-points): 11 s on 16 vCPUs (AMD EPYC).", "Our DFT code, r²SCAN single point with band energies (8 atoms, 256 k-points, bands at 4 k-points): 3 s on 4 vCPUs (Intel Xeon 6975P-C).", "Our DFT code, r²SCAN DFPT Γ-point phonons, permittivity and Born charges with their ground state (8 atoms, 256 k-points, further k-points of its own for the field's response): 55 s on 4 vCPUs (Intel Xeon 6975P-C).", "pydefect, finite-size charge corrections, 13 runs: 1 to 2 s each on 4 vCPUs (AMD EPYC), summing to 25 s.", "Its runs, timed or not, include those on the perfect crystal, and the semilocal search for the defect's structures."]}}